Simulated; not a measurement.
{"formula": "BiGaSeO6", "space_group": "P-31c", "property": "relaxed structure and formation energy", "method": {"name": "r²SCAN", "program": "dft", "known_error": "On oxides and halides in our tests, it missed measured formation enthalpies by 0.07 eV per atom and volumes by 1% on average. Its competing phases and elements may have used any of our builds. Put on one zero, their energies agreed within 0.13 meV per atom in nine of ten, but about one magnetic run in fifty ended in another state."}, "notes": ["A learned potential took the relaxation's first steps, and DFT finished it. No distortion of lower symmetry was looked for, except any that an order of spins or orbitals brings, so the crystal may be unstable against one.", "The values with spin–orbit coupling rest on a further run, with no atom moved. All the others leave it out. In our tests on four compounds of Pb, formation energies lay 0.12 eV per atom below measured enthalpies on average without the coupling, and 0.03 below with it.", "The hull is built from a list of measured and predicted phases of these elements, in the same method. Most of those were relaxed by a learned potential and then loosely by DFT, which in a few left the potential's cell as it was.", "Without spin–orbit coupling, which lowers free atoms of Tl, Pb, Bi and Po, the cohesive energy is too high.", "Our list of phases has no other structure of this formula, so none was compared.", "With spin–orbit coupling a gap in r²SCAN is usually too narrow, so it needn't be nearer the real one than the gap without."], "structure": {"cell": {"a": 5.015, "c": 9.937}, "sites": [["Bi", "2b", 0, 0, 0], ["Ga", "2c", "1/3", "2/3", 0.25], ["Se", "2d", "2/3", "1/3", 0.25], ["O", "12i", 0.0238, 0.3875, 0.6459]], "relaxed_in": "r²SCAN", "before_relaxation": {"source": "a calculated one from the Alexandria database", "space_group": "P-31c", "cell": {"a": 5.088, "c": 9.995}, "sites": [["Bi", "2b", 0, 0, 0], ["Ga", "2c", "1/3", "2/3", 0.25], ["Se", "2d", "2/3", "1/3", 0.25], ["O", "12i", 0.023, 0.387, 0.6447]]}}, "values": {"formation_energy_eV_per_atom": -1.233, "energy_above_hull_meV_per_atom": 58, "cohesive_energy_eV_per_atom": 3.98, "band_gap_eV": 2.24, "gap_is_direct": false, "least_direct_gap_eV": 2.63, "density_g_per_cm3": 6.96, "volume_Å3_per_atom": 12.02, "magnetic_order": "none", "formation_energy_with_spin_orbit_eV_per_atom": -1.171, "band_gap_with_spin_orbit_eV": 1.94, "least_direct_gap_with_spin_orbit_eV": 2.16, "dimensions_of_bonding": 3, "is_polar": false, "nearest_neighbours_Å": {"Se–O": 1.81, "Ga–O": 1.97, "Bi–O": 2.38}, "neighbours": {"Bi": "6 O at 2.38 Å [BiO₆ octahedron, angles 87 to 93°]", "Ga": "6 O at 1.97 Å [GaO₆ octahedron, angles 76 to 96°]", "Se": "6 O at 1.81 Å [SeO₆ octahedron, angles 84 to 96°]", "O": "1 Se at 1.81 Å, 1 Ga at 1.97 Å (Se–O–Ga 100°) and 1 Bi at 2.38 Å"}, "shortest_distances_of_other_pairs_Å": {"Bi–Ga": 3.81}, "lowest_mixture_of_other_formulas": [{"formula": "Bi2O(SeO4)2", "space_group": "P-1", "share_of_atoms": 0.722, "formation_energy_eV_per_atom": -0.986, "structure_is_by_analogy": true}, {"formula": "Ga2O3", "space_group": "C2/m", "share_of_atoms": 0.278, "formation_energy_eV_per_atom": -2.087, "structure_is_from": "the Materials Project"}], "energy_above_that_mixture_meV_per_atom": 58}, "notes_on_the_results": {"notes": ["Through its 6 O, Bi shares corners with 6 Ga and 6 Se. Through its 6 O, Ga shares edges with 3 Se, and corners with 6 Bi. Through its 6 O, Se shares edges with 3 Ga, and corners with 6 Bi.", "The formation energy is relative to rhombohedral Bi, α-Ga, trigonal Se and O₂ molecules.", "No moments survive from a start with parallel spins.", "The band gap is indirect, from a point near k = (0.34, 0.32, 0.32) to Γ. The least direct gap lies at a point near k = (0.34, 0.31, 0.34). Here k is in the reciprocal axes of the conventional cell.", "Without spin–orbit coupling, a wide gap in r²SCAN of an oxide of Bi is typically within about 10% of the measured edge of absorption."]}, "run_times": {"relaxation_and_ground_state": ["The learned potential PET-MAD, first guess at the structure, which DFT may not use (18 atoms): 10 s on 4 vCPUs (AMD EPYC).", "r²SCAN single point, 3 runs (18 atoms): from 8 s (32 k-points) to 17 s (256 k-points) on 4 vCPUs (AMD EPYC), summing to 38 s.", "r²SCAN relaxation (18 atoms, 48 k-points, 5 steps): 13 s on 4 vCPUs (AMD EPYC).", "r²SCAN single point with band energies, 3 runs (18 atoms, 48 k-points): from 12 s (bands at 21 k-points) to 18 s (bands at 45 k-points) on 4 vCPUs (AMD EPYC), summing to 47 s.", "r²SCAN single point with band energies (18 atoms, 48 k-points, bands at 63 k-points): 8 s on 16 vCPUs (AMD EPYC).", "r²SCAN+SOC single point with band energies, 2 runs (18 atoms, 32 k-points): 12 s (with a search for the band edges over many further k-points) and 19 s (bands at 10 k-points) on 16 vCPUs (AMD EPYC).", "Together these used 18 vCPU-minutes."]}}